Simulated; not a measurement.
{"formula": "SrCdB2O5", "space_group": "C2/c", "property": "infrared spectrum", "method": {"name": "r²SCAN, from the harmonic vibrations at Γ and the Born charges", "program": "dft", "known_error": "In our tests of r²SCAN on 200 measured infrared and Raman lines of 41 crystals, half of the frequencies were within 1.6% and nine in ten within 7%, soft ones worst, but no intensity was compared with a measurement."}, "notes": ["By symmetry, the optical modes are 26Ag + 28Bg, seen in Raman spectra alone; and 25Au + 26Bu, seen in infrared spectra alone.", "Only a few kinds of bond are examined in naming a mode's motion, so it may also stretch others.", "The lines are at their harmonic, transverse frequencies. Stability away from Γ wasn't calculated. Intensities are areas, averaged over directions and for a mole of the formula as it's written. A relative one has the largest as 100, and is null where symmetry forbids the line. Brackets give the direction of the field that is absorbed. Only the main shares of the kinetic energy are given.", "The remaining notes are on the crystal's structure and ground state.", "The gap in r²SCAN is typically 20 to 30% too narrow, by our tests."], "structure": {"cell": {"a": 7.64, "b": 10.175, "c": 11.148, "beta": 99.21}, "sites": [["Sr", "4e", 0, 0.1311, 0.25], ["Sr", "4e", 0, 0.684, 0.25], ["Cd", "8f", 0.1635, 0.4017, 0.4429], ["B", "8f", 0.0928, 0.1361, 0.004], ["B", "8f", 0.228, 0.4035, 0.1688], ["O", "8f", 0.0612, 0.195, 0.4763], ["O", "8f", 0.1122, 0.1155, 0.8809], ["O", "8f", 0.1207, 0.4941, 0.6269], ["O", "8f", 0.2078, 0.3216, 0.2606], ["O", "8f", 0.2185, 0.0961, 0.0963]], "relaxed_in": "r²SCAN", "starting_structure": "a measured one from the Crystallography Open Database"}, "values": {"infrared_active_lines": 51, "strongest_line_cm-1": 1112, "its_intensity_km_per_mol": 1876, "total_intensity_km_per_mol": 6765, "highest_polar_longitudinal_frequency_cm-1": 1441, "lines": [{"frequency_cm-1": 67, "symmetry": "Bg", "relative_intensity": null, "raman_active": true, "kinetic_energy": "Sr 58%, O 35%"}, {"frequency_cm-1": 68, "symmetry": "Bu (⊥ b)", "relative_intensity": 0, "raman_active": false, "kinetic_energy": "Cd 42%, Sr 39%, O 19%"}, {"frequency_cm-1": 73, "symmetry": "Au (∥ b)", "relative_intensity": 0, "raman_active": false, "kinetic_energy": "Cd 79%, O 16%"}, {"frequency_cm-1": 74, "symmetry": "Ag", "relative_intensity": null, "raman_active": true, "kinetic_energy": "Sr 52%, O 23%, Cd 22%"}, {"frequency_cm-1": 84, "symmetry": "Bg", "relative_intensity": null, "raman_active": true, "kinetic_energy": "Sr 53%, O 29%"}, {"frequency_cm-1": 92, "symmetry": "Ag", "relative_intensity": null, "raman_active": true, "kinetic_energy": "Cd 67%, Sr 17%"}, {"frequency_cm-1": 98, "symmetry": "Bu (⊥ b)", "relative_intensity": 0, "raman_active": false, "kinetic_energy": "Cd 43%, Sr 28%, O 25%"}, {"frequency_cm-1": 102, "symmetry": "Bg", "relative_intensity": null, "raman_active": true, "kinetic_energy": "Cd 81%"}, {"frequency_cm-1": 104, "symmetry": "Au (∥ b)", "relative_intensity": 0, "raman_active": false, "kinetic_energy": "Sr 44%, Cd 43%"}, {"frequency_cm-1": 107, "symmetry": "Bg", "relative_intensity": null, "raman_active": true, "kinetic_energy": "Sr 58%, Cd 29%"}, {"frequency_cm-1": 107, "symmetry": "Ag", "relative_intensity": null, "raman_active": true, "kinetic_energy": "Cd 77%"}, {"frequency_cm-1": 114, "symmetry": "Bg", "relative_intensity": null, "raman_active": true, "kinetic_energy": "Cd 59%, Sr 21%, O 18%"}, {"frequency_cm-1": 115, "symmetry": "Bu (⊥ b)", "relative_intensity": 0, "raman_active": false, "kinetic_energy": "Sr 64%, Cd 29%"}, {"frequency_cm-1": 127, "symmetry": "Ag", "relative_intensity": null, "raman_active": true, "kinetic_energy": "Sr 51%, Cd 36%"}, {"frequency_cm-1": 128, "symmetry": "Au (∥ b)", "relative_intensity": 0, "raman_active": false, "kinetic_energy": "Cd 45%, Sr 37%, O 15%"}, {"frequency_cm-1": 133, "symmetry": "Bg", "relative_intensity": null, "raman_active": true, "kinetic_energy": "Sr 54%, Cd 36%"}, {"frequency_cm-1": 137, "symmetry": "Au (∥ b)", "relative_intensity": 0, "raman_active": false, "kinetic_energy": "Cd 46%, Sr 34%, O 16%"}, {"frequency_cm-1": 139, "symmetry": "Bu (⊥ b)", "relative_intensity": 1, "raman_active": false, "kinetic_energy": "Sr 74%"}, {"frequency_cm-1": 140, "symmetry": "Ag", "relative_intensity": null, "raman_active": true, "kinetic_energy": "Cd 62%, Sr 22%"}, {"frequency_cm-1": 144, "symmetry": "Bu (⊥ b)", "relative_intensity": 0, "raman_active": false, "kinetic_energy": "Sr 49%, Cd 41%"}, {"frequency_cm-1": 151, "symmetry": "Bg", "relative_intensity": null, "raman_active": true, "kinetic_energy": "Sr 47%, Cd 40%"}, {"frequency_cm-1": 155, "symmetry": "Bu (⊥ b)", "relative_intensity": 11, "raman_active": false, "kinetic_energy": "O 58%, Cd 16%, B 15%", "motion": "shifts B₂O₅ groups"}, {"frequency_cm-1": 166, "symmetry": "Ag", "relative_intensity": null, "raman_active": true, "kinetic_energy": "O 79%"}, {"frequency_cm-1": 166, "symmetry": "Au (∥ b)", "relative_intensity": 3, "raman_active": false, "kinetic_energy": "O 66%"}, {"frequency_cm-1": 181, "symmetry": "Au (∥ b)", "relative_intensity": 4, "raman_active": false, "kinetic_energy": "O 77%", "motion": "stretches Cd–O"}, {"frequency_cm-1": 186, "symmetry": "Bg", "relative_intensity": null, "raman_active": true, "kinetic_energy": "O 66%, Sr 16%"}, {"frequency_cm-1": 186, "symmetry": "Ag", "relative_intensity": null, "raman_active": true, "kinetic_energy": "O 86%"}, {"frequency_cm-1": 190, "symmetry": "Bg", "relative_intensity": null, "raman_active": true, "kinetic_energy": "O 68%, Sr 19%"}, {"frequency_cm-1": 192, "symmetry": "Bu (⊥ b)", "relative_intensity": 3, "raman_active": false, "kinetic_energy": "O 67%, Sr 24%"}, {"frequency_cm-1": 195, "symmetry": "Ag", "relative_intensity": null, "raman_active": true, "kinetic_energy": "O 91%", "motion": "turns B₂O₅ groups"}, {"frequency_cm-1": 203, "symmetry": "Bg", "relative_intensity": null, "raman_active": true, "kinetic_energy": "O 88%"}, {"frequency_cm-1": 207, "symmetry": "Bu (⊥ b)", "relative_intensity": 7, "raman_active": false, "kinetic_energy": "O 78%"}, {"frequency_cm-1": 214, "symmetry": "Bu (⊥ b)", "relative_intensity": 2, "raman_active": false, "kinetic_energy": "O 72%"}, {"frequency_cm-1": 215, "symmetry": "Au (∥ b)", "relative_intensity": 2, "raman_active": false, "kinetic_energy": "O 75%"}, {"frequency_cm-1": 216, "symmetry": "Bg", "relative_intensity": null, "raman_active": true, "kinetic_energy": "O 62%, Sr 26%"}, {"frequency_cm-1": 220, "symmetry": "Ag", "relative_intensity": null, "raman_active": true, "kinetic_energy": "O 77%, B 16%", "motion": "shifts B₂O₅ groups"}, {"frequency_cm-1": 225, "symmetry": "Bg", "relative_intensity": null, "raman_active": true, "kinetic_energy": "O 61%, Sr 26%"}, {"frequency_cm-1": 225, "symmetry": "Bu (⊥ b)", "relative_intensity": 12, "raman_active": false, "kinetic_energy": "O 63%, Sr 24%"}, {"frequency_cm-1": 231, "symmetry": "Ag", "relative_intensity": null, "raman_active": true, "kinetic_energy": "O 69%"}, {"frequency_cm-1": 232, "symmetry": "Au (∥ b)", "relative_intensity": 0, "raman_active": false, "kinetic_energy": "O 79%", "motion": "turns B₂O₅ groups"}, {"frequency_cm-1": 239, "symmetry": "Au (∥ b)", "relative_intensity": 0, "raman_active": false, "kinetic_energy": "O 87%"}, {"frequency_cm-1": 248, "symmetry": "Ag", "relative_intensity": null, "raman_active": true, "kinetic_energy": "O 79%"}, {"frequency_cm-1": 252, "symmetry": "Bg", "relative_intensity": null, "raman_active": true, "kinetic_energy": "O 86%"}, {"frequency_cm-1": 257, "symmetry": "Au (∥ b)", "relative_intensity": 8, "raman_active": false, "kinetic_energy": "O 70%"}, {"frequency_cm-1": 262, "symmetry": "Bu (⊥ b)", "relative_intensity": 1, "raman_active": false, "kinetic_energy": "O 84%"}, {"frequency_cm-1": 276, "symmetry": "Bu (⊥ b)", "relative_intensity": 3, "raman_active": false, "kinetic_energy": "O 84%", "motion": "stretches Cd–O"}, {"frequency_cm-1": 284, "symmetry": "Bg", "relative_intensity": null, "raman_active": true, "kinetic_energy": "O 81%", "motion": "stretches Cd–O"}, {"frequency_cm-1": 287, "symmetry": "Ag", "relative_intensity": null, "raman_active": true, "kinetic_energy": "O 77%", "motion": "stretches Cd–O"}, {"frequency_cm-1": 294, "symmetry": "Au (∥ b)", "relative_intensity": 2, "raman_active": false, "kinetic_energy": "O 79%", "motion": "stretches Cd–O"}, {"frequency_cm-1": 301, "symmetry": "Bu (⊥ b)", "relative_intensity": 3, "raman_active": false, "kinetic_energy": "O 87%"}, {"frequency_cm-1": 308, "symmetry": "Bg", "relative_intensity": null, "raman_active": true, "kinetic_energy": "O 89%", "motion": "stretches Cd–O"}, {"frequency_cm-1": 309, "symmetry": "Ag", "relative_intensity": null, "raman_active": true, "kinetic_energy": "O 86%", "motion": "stretches Cd–O"}, {"frequency_cm-1": 314, "symmetry": "Au (∥ b)", "relative_intensity": 3, "raman_active": false, "kinetic_energy": "O 87%", "motion": "bends B₂O₅ groups"}, {"frequency_cm-1": 337, "symmetry": "Bg", "relative_intensity": null, "raman_active": true, "kinetic_energy": "O 86%", "motion": "bends B₂O₅ groups"}, {"frequency_cm-1": 345, "symmetry": "Bu (⊥ b)", "relative_intensity": 0, "raman_active": false, "kinetic_energy": "O 94%", "motion": "stretches Cd–O"}, {"frequency_cm-1": 354, "symmetry": "Au (∥ b)", "relative_intensity": 0, "raman_active": false, "kinetic_energy": "O 97%", "motion": "turns B₂O₅ groups"}, {"frequency_cm-1": 356, "symmetry": "Ag", "relative_intensity": null, "raman_active": true, "kinetic_energy": "O 91%", "motion": "bends B₂O₅ groups"}, {"frequency_cm-1": 447, "symmetry": "Bg", "relative_intensity": null, "raman_active": true, "kinetic_energy": "O 87%", "motion": "bends B₂O₅ groups"}, {"frequency_cm-1": 451, "symmetry": "Ag", "relative_intensity": null, "raman_active": true, "kinetic_energy": "O 87%", "motion": "bends B₂O₅ groups"}, {"frequency_cm-1": 451, "symmetry": "Bu (⊥ b)", "relative_intensity": 0, "raman_active": false, "kinetic_energy": "O 88%", "motion": "bends B₂O₅ groups"}, {"frequency_cm-1": 459, "symmetry": "Au (∥ b)", "relative_intensity": 0, "raman_active": false, "kinetic_energy": "O 87%", "motion": "bends B₂O₅ groups"}, {"frequency_cm-1": 499, "symmetry": "Bg", "relative_intensity": null, "raman_active": true, "kinetic_energy": "O 84%", "motion": "bends B₂O₅ groups"}, {"frequency_cm-1": 499, "symmetry": "Bu (⊥ b)", "relative_intensity": 0, "raman_active": false, "kinetic_energy": "O 88%", "motion": "bends B₂O₅ groups"}, {"frequency_cm-1": 499, "symmetry": "Ag", "relative_intensity": null, "raman_active": true, "kinetic_energy": "O 89%", "motion": "bends B₂O₅ groups"}, {"frequency_cm-1": 511, "symmetry": "Au (∥ b)", "relative_intensity": 0, "raman_active": false, "kinetic_energy": "O 89%", "motion": "bends B₂O₅ groups"}, {"frequency_cm-1": 599, "symmetry": "Bg", "relative_intensity": null, "raman_active": true, "kinetic_energy": "O 82%, B 17%", "motion": "bends B₂O₅ groups"}, {"frequency_cm-1": 602, "symmetry": "Bu (⊥ b)", "relative_intensity": 10, "raman_active": false, "kinetic_energy": "O 81%, B 19%", "motion": "bends B₂O₅ groups"}, {"frequency_cm-1": 614, "symmetry": "Ag", "relative_intensity": null, "raman_active": true, "kinetic_energy": "O 84%, B 15%", "motion": "bends B₂O₅ groups"}, {"frequency_cm-1": 618, "symmetry": "Au (∥ b)", "relative_intensity": 0, "raman_active": false, "kinetic_energy": "O 86%", "motion": "bends B₂O₅ groups"}, {"frequency_cm-1": 642, "symmetry": "Bg", "relative_intensity": null, "raman_active": true, "kinetic_energy": "O 88%", "motion": "bends B₂O₅ groups"}, {"frequency_cm-1": 645, "symmetry": "Bu (⊥ b)", "relative_intensity": 0, "raman_active": false, "kinetic_energy": "O 88%", "motion": "bends B₂O₅ groups"}, {"frequency_cm-1": 646, "symmetry": "Au (∥ b)", "relative_intensity": 0, "raman_active": false, "kinetic_energy": "O 86%", "motion": "bends B₂O₅ groups"}, {"frequency_cm-1": 650, "symmetry": "Ag", "relative_intensity": null, "raman_active": true, "kinetic_energy": "O 84%, B 16%", "motion": "bends B₂O₅ groups"}, {"frequency_cm-1": 698, "symmetry": "Bu (⊥ b)", "relative_intensity": 2, "raman_active": false, "kinetic_energy": "B 79%, O 21%", "motion": "bends B₂O₅ groups"}, {"frequency_cm-1": 698, "symmetry": "Au (∥ b)", "relative_intensity": 7, "raman_active": false, "kinetic_energy": "B 78%, O 22%", "motion": "bends B₂O₅ groups"}, {"frequency_cm-1": 722, "symmetry": "Ag", "relative_intensity": null, "raman_active": true, "kinetic_energy": "B 75%, O 25%", "motion": "bends B₂O₅ groups"}, {"frequency_cm-1": 726, "symmetry": "Bg", "relative_intensity": null, "raman_active": true, "kinetic_energy": "B 75%, O 25%", "motion": "bends B₂O₅ groups"}, {"frequency_cm-1": 743, "symmetry": "Au (∥ b)", "relative_intensity": 3, "raman_active": false, "kinetic_energy": "B 69%, O 31%", "motion": "bends B₂O₅ groups"}, {"frequency_cm-1": 744, "symmetry": "Bu (⊥ b)", "relative_intensity": 2, "raman_active": false, "kinetic_energy": "B 70%, O 30%", "motion": "bends B₂O₅ groups"}, {"frequency_cm-1": 756, "symmetry": "Bg", "relative_intensity": null, "raman_active": true, "kinetic_energy": "B 69%, O 31%", "motion": "bends B₂O₅ groups"}, {"frequency_cm-1": 757, "symmetry": "Ag", "relative_intensity": null, "raman_active": true, "kinetic_energy": "B 70%, O 30%", "motion": "bends B₂O₅ groups"}, {"frequency_cm-1": 807, "symmetry": "Bu (⊥ b)", "relative_intensity": 2, "raman_active": false, "kinetic_energy": "O 80%, B 20%", "motion": "stretches B–O symmetrically"}, {"frequency_cm-1": 814, "symmetry": "Bg", "relative_intensity": null, "raman_active": true, "kinetic_energy": "O 73%, B 27%", "motion": "stretches B–O symmetrically"}, {"frequency_cm-1": 815, "symmetry": "Au (∥ b)", "relative_intensity": 0, "raman_active": false, "kinetic_energy": "O 81%, B 19%", "motion": "stretches B–O symmetrically"}, {"frequency_cm-1": 821, "symmetry": "Ag", "relative_intensity": null, "raman_active": true, "kinetic_energy": "O 75%, B 25%", "motion": "stretches B–O symmetrically"}, {"frequency_cm-1": 988, "symmetry": "Bu (⊥ b)", "relative_intensity": 3, "raman_active": false, "kinetic_energy": "O 98%", "motion": "stretches B–O"}, {"frequency_cm-1": 990, "symmetry": "Ag", "relative_intensity": null, "raman_active": true, "kinetic_energy": "O 97%", "motion": "stretches B–O"}, {"frequency_cm-1": 991, "symmetry": "Au (∥ b)", "relative_intensity": 0, "raman_active": false, "kinetic_energy": "O 98%", "motion": "stretches B–O"}, {"frequency_cm-1": 993, "symmetry": "Bg", "relative_intensity": null, "raman_active": true, "kinetic_energy": "O 98%", "motion": "stretches B–O"}, {"frequency_cm-1": 1112, "symmetry": "Bu (⊥ b)", "relative_intensity": 100, "raman_active": false, "kinetic_energy": "B 61%, O 39%", "motion": "stretches B–O"}, {"frequency_cm-1": 1113, "symmetry": "Ag", "relative_intensity": null, "raman_active": true, "kinetic_energy": "B 61%, O 39%", "motion": "stretches B–O"}, {"frequency_cm-1": 1131, "symmetry": "Bg", "relative_intensity": null, "raman_active": true, "kinetic_energy": "B 61%, O 39%", "motion": "stretches B–O"}, {"frequency_cm-1": 1148, "symmetry": "Au (∥ b)", "relative_intensity": 9, "raman_active": false, "kinetic_energy": "B 62%, O 37%", "motion": "stretches B–O"}, {"frequency_cm-1": 1236, "symmetry": "Bu (⊥ b)", "relative_intensity": 11, "raman_active": false, "kinetic_energy": "B 72%, O 28%", "motion": "stretches B–O"}, {"frequency_cm-1": 1239, "symmetry": "Bg", "relative_intensity": null, "raman_active": true, "kinetic_energy": "B 69%, O 31%", "motion": "stretches B–O symmetrically"}, {"frequency_cm-1": 1260, "symmetry": "Ag", "relative_intensity": null, "raman_active": true, "kinetic_energy": "B 69%, O 31%", "motion": "stretches B–O symmetrically"}, {"frequency_cm-1": 1261, "symmetry": "Au (∥ b)", "relative_intensity": 4, "raman_active": false, "kinetic_energy": "B 73%, O 27%", "motion": "stretches B–O"}, {"frequency_cm-1": 1321, "symmetry": "Bg", "relative_intensity": null, "raman_active": true, "kinetic_energy": "B 73%, O 27%", "motion": "stretches B–O antisymmetrically"}, {"frequency_cm-1": 1321, "symmetry": "Ag", "relative_intensity": null, "raman_active": true, "kinetic_energy": "B 73%, O 27%", "motion": "stretches B–O antisymmetrically"}, {"frequency_cm-1": 1338, "symmetry": "Bu (⊥ b)", "relative_intensity": 57, "raman_active": false, "kinetic_energy": "B 74%, O 26%", "motion": "stretches B–O antisymmetrically"}, {"frequency_cm-1": 1342, "symmetry": "Au (∥ b)", "relative_intensity": 5, "raman_active": false, "kinetic_energy": "B 73%, O 27%", "motion": "stretches B–O antisymmetrically"}, {"frequency_cm-1": 1368, "symmetry": "Bu (⊥ b)", "relative_intensity": 38, "raman_active": false, "kinetic_energy": "B 74%, O 26%", "motion": "stretches B–O antisymmetrically"}, {"frequency_cm-1": 1372, "symmetry": "Ag", "relative_intensity": null, "raman_active": true, "kinetic_energy": "B 74%, O 26%", "motion": "stretches B–O antisymmetrically"}, {"frequency_cm-1": 1385, "symmetry": "Au (∥ b)", "relative_intensity": 40, "raman_active": false, "kinetic_energy": "B 74%, O 26%", "motion": "stretches B–O antisymmetrically"}, {"frequency_cm-1": 1415, "symmetry": "Bg", "relative_intensity": null, "raman_active": true, "kinetic_energy": "B 72%, O 27%", "motion": "stretches B–O antisymmetrically"}]}, "ground_state": {"method": "r²SCAN", "program": "dft", "energy_above_hull_meV_per_atom": 0, "magnetic_order": "none"}, "notes_on_the_results": {"notes": ["The Born charges, as means over directions and each element's atoms, are 2.52 for Sr, 2.42 for Cd, 2.09 for B and −1.83 for O. A line's dipole needn't follow from the mean Born charges, since their principal values run from 0.59 to 3.09 for B and from −2.91 to −0.92 for O."]}, "run_times": {"this_property": ["r²SCAN DFPT Γ-point phonons, permittivity and Born charges with their ground state (36 atoms, 24 k-points, further k-points of its own for the field's response): 1.8 min on 16 vCPUs (Intel Xeon)."]}}